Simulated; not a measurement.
{"formula": "Ba3ZnNb2O9", "space_group": "P-3m1", "property": "point defect", "of": {"defect": "Nb vacancy"}, "method": {"name": "HSE06 supercell at one k-point, with the atoms held where r²SCAN left them after a search in PBEsol, and corrected for its size", "program": "VASP 6.6.1, with our DFT code for the band gap and the permittivities, and pydefect 0.10.1 for the correction"}, "notes": ["Charges from +3 to −5 were calculated, in a supercell of 90 atoms whose images lie 10.0 Å apart. There, at one mean-value k-point, away from Γ, VASP relaxed 71 defect structures with PBEsol, and then, with r²SCAN, the best at each charge that the defect held. A relaxation stops, often at its first step in the second functional, once it is predicted to gain under 4 meV more in the first or 8 meV in the second, and that gain is counted. One that runs out of steps may have up to 50 meV left. The size correction (after Kumagai and Oba) uses a static permittivity of 36 to 60 by axis.", "Each charge's spin was chosen at a k-point that splits degenerate levels, and in PBEsol unless another came close there, so a higher one may be the true one. Only the nearest neighbours are listed, so longer bonds may be left out.", "In such a compound of Nb, HSE06's gap may be too wide as well as too narrow, and the levels' depths err with it.", "The remaining notes are on the crystal's structure and ground state.", "In a wide-gap oxide of Ti, V, Nb, Ta, Mo or W, the gap in r²SCAN is typically 0 to 15% below the measured edge of absorption, by our tests."], "caution": "Some of these results are doubtful; see the notes after them.", "values": {"host_band_gap_eV": 4.35, "stable_charges": null, "transition_levels": [{"charges": "+3/0", "above_valence_band_eV": null, "below_conduction_band_eV": null}, {"charges": "0/-1", "above_valence_band_eV": 1.86, "below_conduction_band_eV": 2.49}, {"charges": "-1/-5", "above_valence_band_eV": 2.31, "below_conduction_band_eV": 2.05}]}, "structure": {"cell": {"a": 5.789, "c": 7.11}, "sites": [["Ba", "1a", 0, 0, 0], ["Ba", "2d", "1/3", "2/3", 0.3352], ["Zn", "1b", 0, 0, 0.5], ["Nb", "2d", "1/3", "2/3", 0.8227], ["O", "3e", 0.5, 0, 0], ["O", "6i", 0.1722, 0.8278, 0.6757]], "relaxed_in": "r²SCAN", "starting_structure": "a calculated one from the Materials Project"}, "ground_state": {"method": "r²SCAN", "program": "our DFT code", "energy_above_hull_meV_per_atom": 0, "magnetic_order": "none"}, "notes_on_the_results": {"notes": ["VASP then ran HSE06 on ten of the defect's structures and on the perfect cell, with the atoms held. Those are the states that were stable in r²SCAN or might become so, and the hybrid hasn't tested any other charge. The valence-band top is the perfect cell's highest level, moved by r²SCAN's step from its k-point to the true top, and the gap of 4.4 eV is HSE06's by our DFT code.", "The study in r²SCAN has these doubts. The closed shell at a charge of +1 came out unstable beside a stable open one, from whose structure it wasn't started. So a lower form or spin of it may have been missed, and its energy and levels aren't settled. The hybrid ran only on its structures, so a level beside a charge of +1 isn't settled here either.", "As the Fermi level rises through the gap, the defect's charge seems to go from +3 to 0, then −1, then −5. (+3/0) isn't settled, and came out 1.16 eV above the valence-band top and 3.19 eV below the conduction-band bottom. It takes more than one electron at once (negative U), and there the charge +2 lies 0.07 eV higher and +1 lies 0.11 eV higher. (0/−1) lies 1.86 eV above the valence-band top and 2.49 eV below the conduction-band bottom. (−1/−5) lies 2.31 eV above the valence-band top and 2.05 eV below the conduction-band bottom. It takes more than one electron at once (negative U), and there the charge −2 lies 0.43 eV higher, −3 lies 0.93 eV higher and −4 lies 0.31 eV higher.", "Counting from the valence-band top, the study from r²SCAN's energies, in the same gap, has (+3/0) at 1.15 eV; (0/−1) at 1.82 eV; (−1/−5) at 2.25 eV. Not all of that study's levels are settled.", "At a charge of −5, its 6 nearest O (at first 1.92 to 2.09 Å away) move about 0.25 Å outwards. At a charge of −1, one O atom nearby moves 1.6 Å, into the empty site, and then has 2 O at 1.50 Å. At a charge of 0, with one unpaired electron and 96% of the atoms' spin on three O, one O atom nearby moves 1.6 Å, into the empty site, and then has 2 O at 1.37 Å. At a charge of +3, with two unpaired electrons and 72% of the atoms' spin on three O, one O atom nearby moves 1.6 Å, and then has 2 O at 1.39 Å, while one other O atom moves 1.4 Å, and 5 atoms have between them formed 3 O–O bonds of 1.31 to 1.39 Å.", "At a charge of +2, HSE06 leaves a force of 1.7 eV/Å, net of any in the perfect cell, on an atom of a localised state that misses being stable by 0.07 eV, so that state might gain up to some tenths of an eV by relaxing.", "At a charge of −3 or above, the vacancy's holes can bond the anions around it in many ways. So further starting structures brought those anions together, or moved one towards the empty site. The most promising new structures, if any, were also relaxed in r²SCAN, and count where it finds them clearly lower. A still lower one isn't ruled out. At a charge of −5 the correction for the cell's size is 1.6 eV. It takes the charge as a point, and hasn't been tested here at so high a charge, so what rests on that state is less sure than usual.", "In r²SCAN another spin lay about as low at a charge of +3. The hybrid wasn't run with that spin, so such a charge may be more stable than it seems here."], "on_the_method": {"known_error": "This sort of defect wasn't checked systematically, but donors' levels deeper than 0.1 eV were 0.3 eV from measured ones on average, and anion vacancies' 0.5 eV."}}, "run_times": {"this_property": ["Our DFT code, r²SCAN single point (15 atoms, 4×4×4 k-mesh): 7 s on 4 vCPUs (AMD EPYC).", "Our DFT code, HSE06 single point with band energies (15 atoms, 36 k-points, bands at 2 k-points): 39 s on 16 vCPUs (AMD EPYC).", "Our DFT code, r²SCAN single point with band energies (15 atoms, 100 k-points, bands at 4 k-points): 12 s on 4 vCPUs (AMD EPYC).", "Our DFT code, r²SCAN DFPT Γ-point phonons, permittivity and Born charges with their ground state (15 atoms, 4×4×4 k-mesh, further k-points of its own for the field's response): 24 s on 16 vCPUs (AMD EPYC).", "pydefect, finite-size charge corrections, 93 runs: 2 to 9 s each on 4 vCPUs, summing to 4.9 min.", "Its runs, timed or not, include those on the perfect crystal, and the semilocal search for the defect's structures."]}}